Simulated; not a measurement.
{"formula": "Pb2MoO5", "space_group": "C2/m", "property": "effective masses", "method": {"name": "r²SCAN without spin–orbit coupling or phonons, as the bare bands' conductivity masses, averaged over each edge's carriers at 300 K", "program": "The DFT code and BoltzTraP2 26.3.1", "known_error": "In our tests against HSE06 with spin–orbit coupling, r²SCAN's mean masses were 8% off for the electrons of 12 semiconductors and 13% off for the holes of nine, which were mostly too light."}, "notes": ["A carrier's mass is the harmonic mean over directions.", "The distance to the next band is the least at one k-point, among the states within 0.1 eV of the edge.", "Spin–orbit coupling on its heavy atoms can change the masses markedly.", "Coordinates of k are in the reciprocal axes of the conventional cell.", "The remaining notes are on the crystal's structure and ground state.", "In a wide-gap oxide of Ti, V, Nb, Ta, Mo or W, the gap in r²SCAN is typically 0 to 15% below the measured edge of absorption, by our tests."], "structure": {"cell": {"a": 14.26, "b": 5.818, "c": 7.358, "beta": 113.52}, "sites": [["Pb", "4i", 0.0122, 0, 0.2545], ["Pb", "4i", 0.364, 0, 0.8868], ["Mo", "4i", 0.3312, 0, 0.3395], ["O", "4g", 0, 0.247, 0], ["O", "4i", 0.2008, 0, 0.3031], ["O", "4i", 0.4102, 0, 0.599], ["O", "8j", 0.1449, 0.2578, 0.7795]], "relaxed_in": "r²SCAN", "starting_structure": "a measured one from the Crystallography Open Database"}, "values": {"electron_mass_mₑ": 1.1, "electron_masses_by_direction_mₑ": {"at 7° from the normal to the ab plane": 0.69, "along b": 1.4, "at 7° from a": 1.8}, "electron_density_of_states_mass_mₑ": 1.3, "effective_density_of_conduction_states_at_300_K_per_cm3": 3.5e+19, "conduction_bottom_at": "zone-boundary point k = (1, 0, −0.5)", "distance_to_the_next_conduction_band_eV": 0.17, "hole_mass_mₑ": 2.3, "hole_masses_by_direction_mₑ": {"at 2° from c": 1.4, "along b": 1.8, "at 2° from the normal to the bc plane": 41}, "hole_density_of_states_mass_mₑ": 4.3, "effective_density_of_valence_states_at_300_K_per_cm3": 2.2e+20, "valence_top_at": "near k = (0, 0.47, 0)", "distance_to_the_next_valence_band_eV": 0.21}, "ground_state": {"method": "r²SCAN", "program": "dft", "energy_above_hull_meV_per_atom": 0, "magnetic_order": "none"}, "run_times": {"this_property": ["r²SCAN single point with band energies, 5 runs (16 atoms, 36 k-points): from 8 s (bands at 69 k-points) to 17 s (bands at 320 k-points) on 16 vCPUs (AMD EPYC), summing to 71 s.", "r²SCAN single point with band energies (16 atoms, 36 k-points, bands at 1 k-point): 7 s on 4 vCPUs (AMD EPYC).", "BoltzTraP2, band interpolation and Boltzmann transport (16 atoms, 5 bands, 577 irreducible k-points): 7 s on 4 vCPUs (AMD EPYC).", "Together these used 20 vCPU-minutes."]}}